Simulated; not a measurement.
{"formula": "Li3CeSe3", "space_group": "R-3", "property": "orbital make-up of the electronic states", "method": {"name": "r²SCAN, with Löwdin's projections of the states", "program": "our DFT code", "known_error": "In our tests on 61 crystals, our DFT code and VASP agreed within 0.05 eV on a centre and 1 point on a share nine times in ten, but another choice of orbitals often changes a share by 10 to 60% of itself, and typically moves a centre by 0.1 eV, or by 0.3 for an early metal's d and 0.7 for a metal's p."}, "notes": ["Our DFT code projects the states on free atoms' orbitals, made orthogonal by Löwdin's method, and our own script averages over energy, so counts and shares are approximate.", "A shell's centre is the mean energy of the middle 80% of its filled states, over all its element's atoms, and its marks are the means around their 10% and 90% points. Its count includes its share of the bonds, so a formally empty shell has one too.", "Energies are from the valence-band top, and states are counted down to −12 eV, or −17 for Ce 5d and Se 4p. A shell may have gaps between its marks, so its centre is a mean and needn't be a level. Weight in a distant band can pull a mark far out, and the centre too.", "The shares of the highest filled and the lowest empty state are means over any states that are degenerate with them. Those within 0.3 eV can differ, since a flatter band nearby can outweigh that state.", "The rest of the states lies in shells that aren't named, such as most elements' outer s, or in no orbital, as between the atoms. Most metals' empty p shells aren't projected on, so their neighbours' counts and shares take in part of that weight.", "The d shell of Ce is wide enough to take in part of the neighbours' states, so its weight in the filled states can be too high.", "These states are calculated without spin–orbit coupling, which would split Ce 4f and Se 4p.", "The remaining notes are on the crystal's structure and ground state.", "r²SCAN leaves the 4f electron of trivalent Ce at the Fermi level, which can make an insulator a metal. A partly filled 4f shell has several states in r²SCAN, and a calculation can end in one that is up to 0.1 eV per atom above the lowest.", "r²SCAN can choose the wrong magnetic order, or give one to a crystal that really has none."], "caution": "The crystal's structure or ground state is in some doubt; see the notes after the results.", "structure": {"cell": {"a": 7.437, "c": 20.778}, "sites": [["Li", "18f", 0.0085, 0.3102, 0.1228], ["Ce", "6c", 0, 0, 0.3337], ["Se", "18f", 0.0034, 0.3598, 0.9145]], "relaxed_in": "r²SCAN", "starting_structure": "a calculated one from the Alexandria database"}, "values": {"filled_shells": {"Ce 5d": {"electrons_per_atom": 1.8, "centre_eV": null, "lower_mark_eV": null, "upper_mark_eV": -2.3}, "Ce 4f": {"electrons_per_atom": 1.2, "centre_eV": -0.22, "lower_mark_eV": -2.1, "upper_mark_eV": 0.0}, "Se 4p": {"electrons_per_atom": 5.0, "centre_eV": -2.7, "lower_mark_eV": -3.7, "upper_mark_eV": -1.8}}, "shares_within_0.3_eV_of_the_valence_band_top_percent": {"Ce 4f": 99}, "shares_within_0.3_eV_of_the_conduction_band_bottom_percent": {"Ce 4f": 93, "Ce 5d": 3, "Se 4p": 3, "the rest": 2}, "shares_of_the_highest_filled_state_percent": {"Ce 4f": 100}, "shares_of_the_lowest_empty_state_percent": {"Ce 4f": 89, "Ce 5d": 7, "Se 4p": 2, "the rest": 2}}, "ground_state": {"method": "r²SCAN", "program": "our DFT code", "energy_above_hull_meV_per_atom": 7, "magnetic_order": "antiferromagnetic"}, "notes_on_the_results": {"notes": ["Part of Ce 5d lies far down, among the s bands, which pull its lower mark down to −11.5 eV, and can pull its centre too, which comes out at −3.80 eV, so neither is given as a value.", "The remaining notes are on the crystal's structure and ground state.", "Beside the open 4f shell of trivalent Ce, the gap in r²SCAN usually opens at the 4f levels, and one of this size was typically a third of HSE06's in our tests."]}, "run_times": {"this_property": ["Our DFT code, r²SCAN single point with density of states (14 atoms, 4×4×4 k-mesh, 9×9×9 k-mesh for the density of states, spin-polarised): 3.8 min on 16 vCPUs (Intel Xeon)."]}}